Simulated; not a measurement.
{"formula": "Cs2Sr2PuO6", "space_group": "C2/m", "property": "electric field gradients and quadrupole couplings", "method": {"name": "r²SCAN+U (U = 1 eV on Pu)", "program": "dft", "known_error": "In our tests on 74 crystals, none a known magnet or with a U, 83 quadrupole couplings lay typically 10% from the measured ones, but small ones can be far off, and in four salts with nearly degenerate d orbitals Fe's Mössbauer splittings were mostly 1.6 to 3 times too large."}, "notes": ["The gradients are for atoms at rest. Vzz is the tensor's principal value of largest size. A coupling is the size of eQVzz/h, for the isotope's tabulated quadrupole moment Q (Stone, IAEA, INDC(NDS)-0833, 2021). A site's number counts its element's sites in the structure's order.", "Spin–orbit coupling is left out, which can move the gradients at and beside Pu. In our tests it moved some heavy elements' by next to nothing, and Bi's in Bi₂Se₃ by over half.", "The gradients are those of the magnetic state, whose order, uneven filling of the orbitals or slight distortion can give a site a gradient or an asymmetry that the structure's symmetry forbids. Where it makes a site's atoms differ, the largest is given. An NQR line leaves out the hyperfine field of that order, which would split it.", "The remaining notes are on the crystal's structure and ground state.", "r²SCAN+U can choose the wrong magnetic order, or give one to a crystal that really has none."], "caution": "The crystal's structure or ground state is in some doubt; see the notes after the results.", "values": {"sites": {"Cs": {"Vzz_1e21_V_per_m2": -16.1, "asymmetry": 0.16, "isotope": "133Cs", "quadrupole_coupling_size_MHz": 1.34, "highest_NQR_line_MHz": 0.286}, "Sr": {"Vzz_1e21_V_per_m2": 9.22, "asymmetry": 0.1, "isotope": "87Sr", "quadrupole_coupling_size_MHz": 68.0, "highest_NQR_line_MHz": 11.3}, "Pu": {"Vzz_1e21_V_per_m2": null}, "O1": {"Vzz_1e21_V_per_m2": 3.74, "asymmetry": 0.44, "Vzz_axis": "towards a neighbouring Pu", "isotope": "17O", "quadrupole_coupling_size_MHz": 2.32, "highest_NQR_line_MHz": 0.671}, "O2": {"Vzz_1e21_V_per_m2": 4.09, "asymmetry": 0.35, "Vzz_axis": "towards a neighbouring Pu", "isotope": "17O", "quadrupole_coupling_size_MHz": 2.53, "highest_NQR_line_MHz": 0.742}}}, "structure": {"cell": {"a": 6.344, "b": 10.733, "c": 7.215, "beta": 106.95}, "sites": [["Cs", "4g", 0, 0.1702, 0], ["Sr", "4h", 0, 0.3367, 0.5], ["Pu", "2c", 0, 0, 0.5], ["O", "4i", 0.2206, 0, 0.3332], ["O", "8j", 0.1907, 0.1437, 0.6598]], "relaxed_in": "r²SCAN+U (U = 1 eV on Pu)", "starting_structure": "a calculated one from the Alexandria database"}, "ground_state": {"method": "r²SCAN+U", "program": "dft", "energy_above_hull_meV_per_atom": 32, "magnetic_order": "ferromagnetic", "kind_of_order_is_decided_in_this_method": false}, "notes_on_the_results": {"notes": ["In 10²¹ V/m², Vzz comes out as +24.9 (asymmetry 0.22) at Pu. That isn't given as a value, since the f shell may be partly filled, and this calculation can't be relied on for which of its orbitals are filled.", "By Löwdin's projections, O1's p orbital along the axis of Vzz holds 1.53 electrons, and the two across it 1.64 each on average; O2's p orbital along the axis of Vzz holds 1.52 electrons, and the two across it 1.65 each on average. These counts move charge from anions to cations, so they compare only between sites with like neighbours, and to about 0.03 electron. In our tests an imbalance of under 0.2 electron followed the gradient poorly.", "The remaining notes are on the crystal's structure and ground state.", "The ground state's moments on plutonium are the spins alone, without the orbital moments that spin–orbit coupling brings. The real moments on plutonium, and their order, may be quite different, or they may vanish.", "The magnetic order is undecided, since the lowest states are too close to rank with confidence.", "The electrons with a U may settle in several states, and this is the lowest that a search found in this cell."]}, "run_times": {"this_property": ["r²SCAN+U single point with electric field gradients (11 atoms, 192 k-points, spin-polarised): 58 s on 16 vCPUs (Intel Xeon).", "r²SCAN+U single point (11 atoms, 192 k-points, spin-polarised): 28 s on 16 vCPUs (AMD EPYC).", "Together these used 23 vCPU-minutes."]}}